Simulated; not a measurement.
{"formula": "Mn3Pd12Sn", "space_group": "P4/mmm", "property": "relaxed structure and formation energy", "method": {"name": "r²SCAN", "program": "dft", "known_error": "On magnetic metals in our tests, it missed measured formation enthalpies by 0.08 eV per atom and volumes by 2% on average. Its competing phases and elements may have used any of our builds. Put on one zero, their energies agreed within 0.13 meV per atom in nine of ten, but about one magnetic run in fifty ended in another state."}, "notes": ["A learned potential took the relaxation's first steps, and DFT finished it. No distortion of lower symmetry was looked for, except any that an order of spins or orbitals brings, so the crystal may be unstable against one.", "The values with spin–orbit coupling rest on a further run, with no atom moved and the spins started along c. All the others leave it out.", "The hull is built from a list of measured and predicted phases of these elements, in the same method. Most of those were relaxed by a learned potential and then loosely by DFT, which in a few left the potential's cell as it was.", "In our tests the cohesive energies of 22 transition metals missed by 0.4 eV per atom on average, and a compound carries its elements' errors in proportion.", "The states at the Fermi level are averaged over about 0.1 eV.", "A label such as Mn1 counts that element's sites, in the structure's order.", "The formation energy is relative to antiferromagnetic δ-Mn (lower in r²SCAN than its usual form), fcc Pd (ferromagnetic in r²SCAN, unlike the real metal; the moments lower that metal by about 10 meV per Pd atom) and grey Sn.", "Our list of phases has no other structure of this formula, so none was compared.", "r²SCAN puts grey tin, the reference for Sn, about 0.1 eV per atom too far below white tin, the metal (against the real difference in Mehl et al., arXiv:2010.07168). So a metal's formation energy can be about 0.1 eV too high for each Sn atom, as our fit to measured intermetallics also finds, with a wide scatter. That changes its energy above the hull only where elemental Sn is a competing phase.", "r²SCAN can give a metal moments that are too large, or that the real one lacks, and can choose the wrong order."], "values": {"formation_energy_eV_per_atom": -0.388, "energy_above_hull_meV_per_atom": 10, "cohesive_energy_eV_per_atom": 4.27, "band_gap_eV": 0.0, "states_at_fermi_level_per_eV_per_atom": 0.76, "unenhanced_sommerfeld_coefficient_mJ_per_K2_per_mol_of_atoms": 1.79, "density_g_per_cm3": 10.69, "volume_Å3_per_atom": 15.15, "magnetic_order": "ferromagnetic", "kind_of_order_is_decided_in_this_method": true, "net_moment_μB_per_formula_unit": 14.77, "formation_energy_with_spin_orbit_eV_per_atom": -0.385, "band_gap_with_spin_orbit_eV": 0.0, "states_at_fermi_level_with_spin_orbit_per_eV_per_atom": 0.76, "dimensions_of_bonding": 3, "is_polar": false, "nearest_neighbours_Å": {"Mn–Pd": 2.75, "Pd–Pd": 2.75, "Pd–Sn": 2.78}, "neighbours": {"Mn1 and Mn2": "12 Pd at 2.75 to 2.78 Å [cuboctahedron]", "Pd1, Pd3 and Pd4": "8 Pd at 2.75 to 2.78 Å and 4 Mn at 2.75 to 2.78 Å [cuboctahedron]", "Pd2": "4 Sn at 2.78 Å and 8 Pd at 2.83 Å [cuboctahedron]", "Pd5": "2 Mn at 2.76 Å, 8 Pd (2 at 2.76, 4 at 2.78 and 2 at 2.83 Å) and 2 Sn at 2.83 Å [cuboctahedron]", "Sn": "12 Pd (4 at 2.78 and 8 at 2.83 Å) [cuboctahedron]"}, "shortest_distances_of_other_pairs_Å": {"Mn–Mn": 3.87, "Sn–Sn": 3.93, "Mn–Sn": 3.97}, "lowest_mixture_of_other_formulas": [{"formula": "MnPd3", "space_group": "I4/mmm", "share_of_atoms": 0.75, "formation_energy_eV_per_atom": -0.364, "structure_is_from": "the Materials Project"}, {"formula": "Pd3Sn", "space_group": "Pm-3m", "share_of_atoms": 0.25, "formation_energy_eV_per_atom": -0.5, "structure_is_from": "the Materials Project"}], "energy_above_that_mixture_meV_per_atom": 10}, "structure": {"cell": {"a": 3.933, "c": 15.67}, "sites": [["Mn", "1a", 0, 0, 0], ["Mn", "2g", 0, 0, 0.2467], ["Pd", "1c", 0.5, 0.5, 0], ["Pd", "1d", 0.5, 0.5, 0.5], ["Pd", "2h", 0.5, 0.5, 0.2466], ["Pd", "4i", 0, 0.5, 0.1231], ["Pd", "4i", 0, 0.5, 0.3705], ["Sn", "1b", 0, 0, 0.5]], "relaxed_in": "r²SCAN", "before_relaxation": {"source": "a calculated one from the Alexandria database", "space_group": "P4/mmm", "cell": {"a": 3.967, "c": 15.785}, "sites": [["Mn", "1a", 0, 0, 0], ["Mn", "2g", 0, 0, 0.246], ["Pd", "1c", 0.5, 0.5, 0], ["Pd", "1d", 0.5, 0.5, 0.5], ["Pd", "2h", 0.5, 0.5, 0.2462], ["Pd", "4i", 0, 0.5, 0.1229], ["Pd", "4i", 0, 0.5, 0.3695], ["Sn", "1b", 0, 0, 0.5]]}}, "notes_on_the_results": {"notes": ["The relaxed crystal is itself among the listed phases, one from Alexandria."]}, "run_times": {"relaxation_and_ground_state": ["The learned potential PET-OMat, first guess at the structure, which DFT may not use (16 atoms): 9 s on 4 vCPUs (AMD EPYC).", "r²SCAN single point, 2 runs (16 atoms, spin-polarised): 14 s (32 k-points) and 25 s (196 k-points, light settings) on 4 vCPUs (AMD EPYC).", "r²SCAN single point, 20 runs (spin-polarised): from 8 s (16 atoms, 243 k-points, light settings) to 5.9 min (64 atoms, 288 k-points) on 16 vCPUs (AMD EPYC), summing to 18 min.", "r²SCAN relaxation, 2 runs (spin-polarised): 20 s (16 atoms, 196 k-points, 5 steps) and 6.8 min (64 atoms, 288 k-points, 4 steps) on 16 vCPUs (AMD EPYC).", "r²SCAN single point with band energies (16 atoms, 1,152 k-points, bands at 111 k-points, spin-polarised): 51 s on 16 vCPUs (AMD EPYC).", "r²SCAN single point with density of states (16 atoms, 98 k-points, 784-point k-mesh for the density of states, spin-polarised): 27 s on 16 vCPUs (AMD EPYC).", "r²SCAN+SOC single point with density of states (16 atoms, 98 k-points, 784-point k-mesh for the density of states): 79 s on 16 vCPUs (AMD EPYC).", "Together these used 7.4 vCPU-hours."]}}